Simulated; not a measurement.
{"formula": "Mg(H2SO4)2(HSO4)2", "space_group": "P2_1/c", "property": "surface energy and band edges", "of": {"face": "(0 0 1)", "termination": "O, with HO (out of HO2) at 0.11 Å, H (out of HO2) at 0.46 Å, O at 0.68 Å, O at 1.04 Å, half a plane of S at 1.32 Å, HO at 1.65 Å, 2 O (out of HO2) at 2.14 Å, O (out of HO2) at 2.38 Å and Mg at 3.14 Å beneath it as cut"}, "method": {"name": "r²SCAN+rVV10 on a slab, with HSE06 for the band edges that are marked so", "program": "dft", "known_error": "In our tests on ten faces, ionisation energies were on average 0.4 eV off in HSE06 and 0.8 in r²SCAN, and up to 1.1 and 1.7 too low (MgO), and seven faces' affinities 0.3 and 0.4 eV off on average, and up to 0.9 and 1.2; the surface energy is untested."}, "notes": ["The band edges are the crystal's own, and leave out the face's states in the gap.", "Layers, chains or molecules can stay where the learned potential left them, with forces under the limit, so the outer atoms' moves are unsure.", "The cut isn't flat, but goes round some atoms.", "The slab is bare and stoichiometric. A learned potential (PET-OMat) chose its cut and starting positions, from which r²SCAN+rVV10 relaxed it, with its middle held. A reconstruction may have been missed.", "The remaining notes are on the crystal's structure and ground state.", "The gap in r²SCAN+rVV10 is typically 20 to 30% too narrow, by our tests."], "caution": "Some of these results are doubtful; see the notes after them.", "values": {"surface_energy_J_per_m2": 0.42, "ionisation_energy_eV": 8.64, "electron_affinity_eV": 1.68, "ionisation_energy_hse06_eV": 9.54, "electron_affinity_hse06_eV": 1.23, "gap_at_face_eV": 5.58, "filled_surface_states_above_valence_top_eV": 1.16, "empty_surface_states_below_conduction_bottom_eV": 0.23, "tensile_surface_stress_averaged_over_directions_N_per_m": 0.0, "outer_atoms_move_out_from_slab_middle_A": {"O": 0.12}}, "structure": {"cell": {"a": 5.053, "b": 15.201, "c": 7.694, "beta": 104.6}, "sites": [["Mg", "2a", 0, 0, 0], ["H", "4e", 0.1728, 0.2316, 0.7984], ["H", "4e", 0.2797, 0.5246, 0.0901], ["H", "4e", 0.4403, 0.7384, 0.8597], ["S", "4e", 0.1345, 0.6664, 0.2486], ["S", "4e", 0.4195, 0.085, 0.7594], ["O", "4e", 0.0218, 0.1075, 0.1696], ["O", "4e", 0.0531, 0.2354, 0.3649], ["O", "4e", 0.2893, 0.6286, 0.1339], ["O", "4e", 0.2881, 0.0578, 0.8976], ["O", "4e", 0.2741, 0.0411, 0.5787], ["O", "4e", 0.2922, 0.5623, 0.6989], ["O", "4e", 0.3228, 0.7168, 0.4044], ["O", "4e", 0.3744, 0.1794, 0.7185]], "relaxed_in": "r²SCAN+rVV10", "starting_structure": "a calculated one from the Materials Project", "slab": {"atoms": 162, "thickness_A": 22.3, "surface_cell": {"a": 5.05, "b": 15.2, "gamma": 90.0}}}, "ground_state": {"method": "r²SCAN+rVV10", "program": "dft", "energy_above_hull_meV_per_atom": 0, "magnetic_order": "none"}, "notes_on_the_results": {"notes": ["The gap is wider than any in our tests, so the band edges may be off by more than in those.", "The cut breaks 2.6 Mg–O (2.08 Å) bonds per nm², besides 2.6 H···O (1.62 Å) hydrogen bonds, for the two new faces together.", "Another cut of this face gives 0.41 J/m²."]}, "run_times": {"this_property": ["The learned potential PET-OMat, first guess at the structure, which DFT may not use (54 atoms): 24 s on 4 vCPUs (AMD EPYC).", "The learned potential PET-OMat, screening and relaxations of candidate slabs, 5 runs: from 4.5 min (at most 128 atoms, 1 face) to 27 min (at most 200 atoms, 9 faces) on 16 vCPUs, summing to 53 min.", "r²SCAN+rVV10 relaxation in a fixed cell, 8 runs (cell with vacuum): from 48 s (108 atoms, 12 k-points, 6 steps) to 3.3 min (162 atoms, 8 k-points, 11 steps) on 16 vCPUs (AMD EPYC), summing to 16 min.", "r²SCAN+rVV10 single point, 14 runs: from 9 s (54 atoms, 24 k-points) to 75 s (162 atoms, 8 k-points, cell with vacuum) on 16 vCPUs, summing to 7.9 min.", "r²SCAN+rVV10 single point with band energies, 6 runs: from 7 s (54 atoms, 10 k-points, bands at 1 k-point) to 4.0 min (162 atoms, 8 k-points, bands at 18 k-points, cell with vacuum) on 16 vCPUs (AMD EPYC), summing to 12 min.", "HSE06 single point with band energies (54 atoms, 10 k-points, bands at 1 k-point): 26 s on 16 vCPUs (AMD EPYC).", "HSE06 single point, 3 runs (cell with vacuum): from 54 s (54 atoms, 6 k-points) to 1.9 min (108 atoms, 3 k-points) on 16 vCPUs (AMD EPYC), summing to 4.4 min.", "Together these used 25 vCPU-hours.", "These runs were for 4 cuts of its faces together."]}}